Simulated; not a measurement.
{"formula": "Ba4FeTi2O10", "space_group": "Cmce", "property": "relaxed structure and formation energy", "method": {"name": "r²SCAN+U (U = 2.5 eV on Fe and 1.4 eV on Ti)", "program": "dft", "known_error": "On oxides and halides with a U in our tests, it missed measured formation enthalpies by 0.03 eV per atom and volumes by 1% on average. Its competing phases and elements may have used one too. Put on one zero, their energies agreed within 0.13 meV per atom in nine of ten, but about one magnetic run in fifty ended in another state."}, "notes": ["A learned potential took the relaxation's first steps, and DFT finished it. No distortion of lower symmetry was looked for, except any that an order of spins or orbitals brings, so the crystal may be unstable against one.", "The hull is built from a list of measured and predicted phases of these elements, in the same method. Most of those were relaxed by a learned potential and then loosely by DFT, which in a few left the potential's cell as it was.", "The energies of the metals with a U, and of O₂, F₂ and Cl₂, each have a shift that is fitted to measured formation enthalpies.", "A label such as Ba1 counts that element's sites, in the structure's order.", "The formation energy is relative to bcc Ba, Fe's fitted energy, Ti's fitted energy and O₂'s fitted energy.", "Our list of phases has no other structure of this formula, so none was compared.", "In our tests on oxides, the gap in r²SCAN with a U missed measured ones by 0.5 eV on average, and was about as often too wide as too narrow.", "r²SCAN+U can choose the wrong magnetic order, or give one to a crystal that really has none."], "caution": "Some of these results are doubtful; see the notes after them.", "values": {"formation_energy_eV_per_atom": -3.008, "energy_above_hull_meV_per_atom": 8, "band_gap_eV": 2.13, "gap_is_direct": false, "least_direct_gap_eV": 2.5, "density_g_per_cm3": 5.76, "volume_Å3_per_atom": 14.6, "magnetic_order": "ferromagnetic", "kind_of_order_is_decided_in_this_method": false, "net_moment_μB_per_formula_unit": 2.0, "dimensions_of_bonding": 3, "is_polar": false, "nearest_neighbours_Å": {"Ti–O": 1.8, "Fe–O": 1.87, "Ba–O": 2.66}, "neighbours": {"Ba1": "10 O at 2.66 to 2.90 Å", "Ba2": "11 O at 2.74 to 3.30 Å", "Fe": "6 O (2 at 1.87 and 4 at 1.92 Å) [FeO₆ octahedron, angles 83 to 97°]", "Ti": "6 O at 1.80 to 2.24 Å [TiO₆ octahedron, uneven bonds, angles 76 to 98°]", "O1": "2 Ti at 1.92 Å (169° apart) and 4 Ba (2 at 2.88 and 2 at 3.07 Å)", "O2 and O4": "1 Fe at 1.87 to 1.92 Å, 1 Ti at 2.02 to 2.24 Å (Fe–O–Ti 79 to 84°) and 4 Ba at 2.74 to 2.90 Å", "O3": "1 Ti at 1.80 Å and 5 Ba at 2.66 to 3.30 Å"}, "shortest_distances_of_other_pairs_Å": {"Fe–Ti": 2.64, "Ba–Fe": 3.42, "Ba–Ti": 3.44, "Ba–Ba": 3.67, "Ti–Ti": 3.83}, "lowest_mixture_of_other_formulas": [{"formula": "Ba2FeTiO6", "space_group": "R3m", "share_of_atoms": 0.588, "formation_energy_eV_per_atom": -2.817, "structure_is_from": "our own calculations"}, {"formula": "Ba2TiO4", "space_group": "P2_1/c", "share_of_atoms": 0.412, "formation_energy_eV_per_atom": -3.299, "structure_is_from": "the Materials Project"}], "energy_above_that_mixture_meV_per_atom": 8}, "structure": {"cell": {"a": 5.778, "b": 13.341, "c": 12.882}, "sites": [["Ba", "8f", 0, 0.034, 0.362], ["Ba", "8f", 0, 0.2379, 0.1013], ["Fe", "4a", 0, 0, 0], ["Ti", "8f", 0, 0.1318, 0.8476], ["O", "8e", 0.25, 0.3815, 0.25], ["O", "8f", 0, 0.036, 0.1402], ["O", "8f", 0, 0.2336, 0.3577], ["O", "16g", 0.221, 0.1026, 0.9651]], "relaxed_in": "r²SCAN+U (U = 2.5 eV on Fe and 1.4 eV on Ti)", "before_relaxation": {"source": "a guess, made by putting other elements into another crystal's structure, and relaxing or resizing it with learned potentials", "space_group": "Cmce", "cell": {"a": 5.766, "b": 13.31, "c": 12.935}, "sites": [["Ba", "8f", 0, 0.0338, 0.361], ["Ba", "8f", 0, 0.2378, 0.1002], ["Fe", "4a", 0, 0, 0], ["Ti", "8f", 0, 0.1312, 0.8476], ["O", "8e", 0.25, 0.38, 0.25], ["O", "8f", 0, 0.0354, 0.1419], ["O", "8f", 0, 0.2333, 0.3603], ["O", "16g", 0.2217, 0.1021, 0.9648]]}}, "notes_on_the_results": {"notes": ["Another state ties with parallel spins, which are shown by convention.", "The lowest orders that were compared lie within 1 meV per magnetic atom of each other, so in this method the crystal would order only below about 10 K, if at all, unless other pairs of spins couple more strongly.", "Through its 10 O, Ba1 shares faces with 7 Ba, 2 Fe and 3 Ti, an edge with 1 Ba, and corners with 6 Ba, 1 Fe and 3 Ti. Through its 11 O, Ba2 shares faces with 8 Ba, 1 Fe and 4 Ti, an edge with 1 Ba, and corners with 8 Ba, 2 Fe and 1 Ti. Through its 6 O, Fe shares faces with 6 Ba and 2 Ti, and corners with 6 Ba. Through its 6 O, Ti shares faces with 7 Ba and 1 Fe, and corners with 4 Ba and 2 Ti (Ti–O–Ti 169°).", "The relaxed crystal is itself among the listed phases, one built by analogy with a form of Ba₄PtTi₂O₁₀.", "The magnetic order is undecided, since the lowest states are too close to rank with confidence.", "The gap depends on the order: in r²SCAN+U and on the same k-points, another state, with opposed spins and no net moment, has a gap that is 0.11 eV wider.", "Occupations of the d shells' natural orbitals, out of 1 for each spin, with U = 2.5 eV on Fe and 1.4 eV on Ti: Fe, majority 1.00 × 2, 0.99, 0.55, 0.51 and minority 0.98, 0.42, 0.32, 0.16, 0.15; Ti, 0.30, 0.28, 0.20, 0.19, 0.17 in both spins.", "The electrons with a U may settle in several states, and this is the lowest that a search found in this cell.", "The band gap runs from the top of the valence bands at a point near k = (0.37, 0, 0) in the minority spin to the bottom of the conduction bands at the zone-boundary point k = (0, 1, 0) in the other. The least direct gap within one spin lies at a point near k = (0.37, 0, 0). Here k is in the reciprocal axes of the conventional cell."]}, "run_times": {"relaxation_and_ground_state": ["The learned potential PET-OMat, first guess at the structure, which DFT may not use (34 atoms): 14 s on 4 vCPUs (AMD EPYC).", "r²SCAN+U single point, 25 runs (spin-polarised): from 16 s (34 atoms, 24 k-points, light settings) to 3.8 min (68 atoms, 48 k-points) on 16 vCPUs (AMD EPYC), summing to 21 min.", "r²SCAN+U single point, 9 runs (34 atoms): from 23 s (12 k-points, spin-polarised, light settings) to 75 s (16 k-points, spin-polarised) on 4 vCPUs (AMD EPYC), summing to 7.5 min.", "r²SCAN+U search for the lowest filling of the orbitals, 3 runs (34 atoms, 12 k-points, spin-polarised, light settings): 63 s to 17 min each on 4 vCPUs (AMD EPYC), summing to 26 min.", "r²SCAN+U relaxation, 2 runs (34 atoms, spin-polarised, 8 steps): 44 s (24 k-points) and 74 s (48 k-points) on 16 vCPUs (AMD EPYC).", "r²SCAN+U single point with band energies, 2 runs (34 atoms, 96 k-points, spin-polarised): 50 s (bands at 30 k-points) and 51 s (bands at 49 k-points) on 16 vCPUs.", "Together these used 8.7 vCPU-hours."]}}